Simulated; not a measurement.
{"formula": "Sc2Se", "space_group": "Cmcm", "property": "Bader charges", "method": {"name": "r²SCAN, with Bader's analysis of the density", "program": "our DFT code", "known_error": "In our tests on over 100 crystals, our DFT code's and VASP's mean charges of an element differed by 0.01 e in the median, and by about 0.3 e at most, in perchlorates, where our DFT code's match a calculation with all the electrons."}, "notes": ["Sites are numbered by element in the order of the structure's list, and are given only where an element's atoms differ by 0.05 e or more.", "A Bader charge is not an oxidation state: in a salt it's usually smaller, and in an alloy it also counts how the atoms share the space.", "Our own script averages the atoms' charges, and gives any maximum of the density on a bond between two like atoms of a non-metal or metalloid to those atoms.", "Electrons between the atoms, as in an electride, count as an atom's unless the density has a maximum there."], "caution": "The crystal's structure or ground state is in some doubt; see the notes after the results.", "structure": {"cell": {"a": 3.615, "b": 13.735, "c": 5.441}, "sites": [["Sc", "4c", 0, 0.0537, 0.25], ["Sc", "4c", 0, 0.3474, 0.25], ["Se", "4c", 0, 0.697, 0.25]], "relaxed_in": "r²SCAN", "starting_structure": "a calculated one from the Alexandria database"}, "values": {"mean_charges_e": {"Sc": 0.75, "Se": -1.5}, "charges_of_unlike_sites_e": {"Sc1": 0.31, "Sc2": 1.19}, "mean_basin_volumes_Å3": {"Sc": 19.7, "Se": 28.1}}, "ground_state": {"method": "r²SCAN", "program": "our DFT code", "energy_above_hull_meV_per_atom": 59, "magnetic_order": "none"}, "notes_on_the_results": {"notes": ["The remaining notes are on the crystal's structure and ground state.", "Another structure of this formula, one built by analogy with a form of Sc₂Te, in space group Pnma, lies 34 meV per atom below the crystal."]}, "run_times": {"this_property": ["Our DFT code, r²SCAN single point with Bader charges (6 atoms, 756 k-points): 28 s on 4 vCPUs (AMD EPYC)."]}}